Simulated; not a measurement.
{"formula": "HfTiMo4", "space_group": "F-43m", "property": "plasma frequency and Fermi velocity", "method": {"name": "r²SCAN", "program": "The DFT code and BoltzTraP2 26.3.1", "known_error": "In our tests on 28 metals, its plasma frequencies missed the measured ones by 13% in the median and were mostly too high, most of all in the magnets Fe and FeSn, at 1.7 and 2.6 times the measured."}, "notes": ["BoltzTraP2 interpolated the bands from 172 irreducible k-points. The sums over the Fermi surface are at 300 K, without spin–orbit coupling. The plasma frequency is Drude's, unscreened. All electrons are taken to have one mean free path λ, which isn't calculated. Correlations that make electrons heavier are left out."], "structure": {"cell": {"a": 7.472}, "sites": [["Hf", "4a", 0, 0, 0], ["Ti", "4c", 0.25, 0.25, 0.25], ["Mo", "16e", 0.6249, 0.6249, 0.6249]], "relaxed_in": "r²SCAN", "starting_structure": "a calculated one from the Alexandria database"}, "values": {"plasma_frequency_eV": 5.06, "rms_fermi_velocity_1e5_m_per_s": 5.88, "resistivity_times_mean_free_path_1e-16_ohm_m2": 12.1}, "ground_state": {"method": "r²SCAN", "program": "dft", "energy_above_hull_meV_per_atom": 80, "magnetic_order": "none"}, "notes_on_the_results": {"notes": ["On their own k-mesh, these sums have 0.49 states per eV and atom at the Fermi level."]}, "run_times": {"this_property": ["r²SCAN single point with band energies, 5 runs (6 atoms, 432 k-points): from 13 s (bands at 35 k-points) to 45 s (bands at 320 k-points) on 4 vCPUs (Intel Xeon), summing to 2.4 min.", "BoltzTraP2, band interpolation and Boltzmann transport, 3 runs (6 atoms, 8 bands): from 8 s (35 irreducible k-points) to 13 s (172 irreducible k-points) on 4 vCPUs (AMD EPYC), summing to 30 s.", "Together these used 11 vCPU-minutes."]}}